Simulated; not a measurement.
{"series": "the step Ge–H–Ge → Ge–Ge + H on a nearby anion, in a cell of charge +1, at the O vacancy of amorphous GeO₂ in a stack of GeO₂ on Ge(001), by its depth at interface 1, Ge(001) under GeO₂", "what_changes": "its depth, and with it the local bonds and strain, which differ from site to site", "about": "These values are gathered from the members' own records, and the series may have further members that aren't given here. A pair of members is compared in the methods that have both. The methods disagree on it if two put it in opposite orders, each by more than any stated margin, and it's otherwise too close to tell if one is within that margin. Signs are counted likewise. A percentage is null where the mean size is within the margin. Agreement between methods doesn't show that they're right.", "quantities": [{"quantity": "the barrier from the start, in eV", "methods_and_checks": ["Plane-wave PAW DFT, with waves that fade out about a cutoff of 510 eV and end at 561, the one k-point (¼, ¼, ¼) and 0.01 eV of Gaussian smearing. A learned potential proposed each route, and r²SCAN and HSE06 each relaxed its ends and its elastic band, unless a member's note says otherwise. The other hybrids are single points on HSE06's path, and the other functionals on r²SCAN's. Each member has its own lowest route, so the partner atoms can differ, as well as what the series changes. A route has a start and an end. Each is this route's own local minimum, with the reactants or the products side by side, and their lowest form can lie well under it. Against 10 measured activation energies of H₂'s reaction with dangling bonds and of the H's loss, with zero-point terms, HSE06 was 0.35 eV off on average (16% of their size). That missed our marks, but beat predicting no change between like cases. The others' mean misses were: HISS 0.36 eV (17%), r²SCAN 0.39 eV (18%). At the Si and Ge of a channel, its barriers counted from H₂ in the gas were on average 0.33 eV too low (21%), and its energies to free an H atom 0.48 eV too high (18%). Some of the measured barriers count from H₂ dissolved in the oxide, which could move that first error by 0.1 eV (6%) either way. Those are all in Si, SiGe, SiC or SiO₂, and no other material's, passivant's or step's energy was checked."], "members": [{"member": "at a depth of 1.9 Å (O134, which was bonded to four O)", "note": "In r²SCAN another route's end, with the products placed otherwise, lies 0.14 eV under this one's, so the barrier from there is that much higher.", "HSE06": 1.59, "HISS": 1.72, "r²SCAN": 1.58}, {"member": "at a depth of 2.1 Å (O141, which was bonded to four O)", "note": "In r²SCAN another route's end, with the products placed otherwise, lies 0.18 eV under this one's, so the barrier from there is that much higher.", "HSE06": 1.35, "HISS": 1.58, "r²SCAN": 1.32}], "agreement": {"margin": 0.05, "all methods": {"on_each_member's_sign": {"agree": 2, "disagree": 0}, "on_each_pair's_order": {"agree": 1, "disagree": 0}}, "HISS against HSE06": {"on_each_member's_sign": {"agree": 2, "disagree": 0}, "on_each_pair's_order": {"agree": 1, "disagree": 0}, "mean_difference": 0.18, "mean_absolute_difference_as_percent_of_the_mean_size": 12.2, "mean_absolute_difference_in_changes_between_members_as_percent_of_their_mean_size": 41.7}, "r²SCAN against HSE06": {"on_each_member's_sign": {"agree": 2, "disagree": 0}, "on_each_pair's_order": {"agree": 1, "disagree": 0}, "mean_difference": -0.02, "mean_absolute_difference_as_percent_of_the_mean_size": 1.4, "mean_absolute_difference_in_changes_between_members_as_percent_of_their_mean_size": 8.3}}}, {"quantity": "the reverse barrier, in eV", "methods_and_checks": ["Plane-wave PAW DFT, with waves that fade out about a cutoff of 510 eV and end at 561, the one k-point (¼, ¼, ¼) and 0.01 eV of Gaussian smearing. A learned potential proposed each route, and r²SCAN and HSE06 each relaxed its ends and its elastic band, unless a member's note says otherwise. The other hybrids are single points on HSE06's path, and the other functionals on r²SCAN's. Each member has its own lowest route, so the partner atoms can differ, as well as what the series changes. A route has a start and an end. Each is this route's own local minimum, with the reactants or the products side by side, and their lowest form can lie well under it. Against 10 measured activation energies of H₂'s reaction with dangling bonds and of the H's loss, with zero-point terms, HSE06 was 0.35 eV off on average (16% of their size). That missed our marks, but beat predicting no change between like cases. The others' mean misses were: HISS 0.36 eV (17%), r²SCAN 0.39 eV (18%). At the Si and Ge of a channel, its barriers counted from H₂ in the gas were on average 0.33 eV too low (21%), and its energies to free an H atom 0.48 eV too high (18%). Some of the measured barriers count from H₂ dissolved in the oxide, which could move that first error by 0.1 eV (6%) either way. Those are all in Si, SiGe, SiC or SiO₂, and no other material's, passivant's or step's energy was checked."], "members": [{"member": "at a depth of 1.9 Å (O134, which was bonded to four O)", "note": "In r²SCAN another route's end, with the products placed otherwise, lies 0.14 eV under this one's, so the barrier from there is that much higher.", "HSE06": 2.43, "HISS": 2.56, "r²SCAN": 2.34}, {"member": "at a depth of 2.1 Å (O141, which was bonded to four O)", "note": "In r²SCAN another route's end, with the products placed otherwise, lies 0.18 eV under this one's, so the barrier from there is that much higher.", "HSE06": 2.49, "HISS": 2.65, "r²SCAN": 2.4}], "agreement": {"margin": 0.05, "all methods": {"on_each_member's_sign": {"agree": 2, "disagree": 0}, "on_each_pair's_order": {"agree": 1, "disagree": 0}}, "HISS against HSE06": {"on_each_member's_sign": {"agree": 2, "disagree": 0}, "on_each_pair's_order": {"agree": 1, "disagree": 0}, "mean_difference": 0.145, "mean_absolute_difference_as_percent_of_the_mean_size": 5.9, "mean_absolute_difference_in_changes_between_members_as_percent_of_their_mean_size": 50.0}, "r²SCAN against HSE06": {"on_each_member's_sign": {"agree": 2, "disagree": 0}, "on_each_pair's_order": {"agree": 1, "disagree": 0}, "mean_difference": -0.09, "mean_absolute_difference_as_percent_of_the_mean_size": 3.7, "mean_absolute_difference_in_changes_between_members_as_percent_of_their_mean_size": 0.0}}}, {"quantity": "the reaction energy, in eV", "methods_and_checks": ["Plane-wave PAW DFT, with waves that fade out about a cutoff of 510 eV and end at 561, the one k-point (¼, ¼, ¼) and 0.01 eV of Gaussian smearing. A learned potential proposed each route, and r²SCAN and HSE06 each relaxed its ends and its elastic band, unless a member's note says otherwise. The other hybrids are single points on HSE06's path, and the other functionals on r²SCAN's. Each member has its own lowest route, so the partner atoms can differ, as well as what the series changes. A route has a start and an end. Each is this route's own local minimum, with the reactants or the products side by side, and their lowest form can lie well under it. Against 10 measured activation energies of H₂'s reaction with dangling bonds and of the H's loss, with zero-point terms, HSE06 was 0.35 eV off on average (16% of their size). That missed our marks, but beat predicting no change between like cases. The others' mean misses were: HISS 0.36 eV (17%), r²SCAN 0.39 eV (18%). At the Si and Ge of a channel, its barriers counted from H₂ in the gas were on average 0.33 eV too low (21%), and its energies to free an H atom 0.48 eV too high (18%). Some of the measured barriers count from H₂ dissolved in the oxide, which could move that first error by 0.1 eV (6%) either way. Those are all in Si, SiGe, SiC or SiO₂, and no other material's, passivant's or step's energy was checked."], "members": [{"member": "at a depth of 1.9 Å (O134, which was bonded to four O)", "note": "In r²SCAN another route's end, with the products placed otherwise, lies 0.14 eV under this one's, so the barrier from there is that much higher.", "HSE06": -0.84, "HISS": -0.83, "r²SCAN": -0.76}, {"member": "at a depth of 2.1 Å (O141, which was bonded to four O)", "note": "In r²SCAN another route's end, with the products placed otherwise, lies 0.18 eV under this one's, so the barrier from there is that much higher.", "HSE06": -1.14, "HISS": -1.07, "r²SCAN": -1.09}], "agreement": {"margin": 0.05, "all methods": {"on_each_member's_sign": {"agree": 2, "disagree": 0}, "on_each_pair's_order": {"agree": 1, "disagree": 0}}, "HISS against HSE06": {"on_each_member's_sign": {"agree": 2, "disagree": 0}, "on_each_pair's_order": {"agree": 1, "disagree": 0}, "mean_difference": 0.04, "mean_absolute_difference_as_percent_of_the_mean_size": 4.0, "mean_absolute_difference_in_changes_between_members_as_percent_of_their_mean_size": 20.0}, "r²SCAN against HSE06": {"on_each_member's_sign": {"agree": 2, "disagree": 0}, "on_each_pair's_order": {"agree": 1, "disagree": 0}, "mean_difference": 0.065, "mean_absolute_difference_as_percent_of_the_mean_size": 6.6, "mean_absolute_difference_in_changes_between_members_as_percent_of_their_mean_size": 10.0}}}]}